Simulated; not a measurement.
{"material": "amorphous La₅₆Hf₃₈Ti₆ oxide", "family": "amorphous high-κ oxides", "design": {"base": "La", "second": "Ti", "second_percent": 6, "third": "Hf", "third_percent": 38, "fourth": null, "fourth_percent": 0, "nitrogen": 0}, "nominal_atomic_percent": {"Hf": 13.97, "La": 20.59, "O": 63.24, "Ti": 2.21}, "method": "One cell of this glass, which learned potentials quenched from the melt and DFT then relaxed. One cell's values scatter about the glass's. Springs kept the hot anions from pairing. So fast a quench leaves more disorder than a real glass has, and the composition may really crystallise or unmix. VASP then calculated the cells in r²SCAN+rVV10 at one k-point, without spin. A cell counts as relaxed if no force is over 0.15 eV/Å. A learned potential proposes how the ions follow a strain or a field, and directions in which it slides are pinned. That can leave one cell's modulus a fifth too high. The moduli are Voigt's averages, an upper bound. Neighbours are counted within 1.32 times the cation's usual distance to its three nearest anions, and their means are over the cations. The mean bond length averages each kind of bond's median. The formation energy is from the elements' crystals and molecules, whose runs had their own cutoff and k-meshes, with no correction. The electrons' responses are plain r²SCAN's. The spectrum is of independent electrons on a finer mesh, with the empty bands raised by HSE06's shift. Tauc's line is fitted where α is 30,000 to 200,000 per cm, and no gap is given where it ends well below the cells' lowest transitions. The index is at 633 nm, from ε∞ in a finite field, with that spectrum's dispersion.", "check_against_measurements": {"summary": "Against measurements on dense films and bulk glasses of oxides and oxynitrides, this method's mean error, and its root-mean-square error in a change, were: density 1% low and 5% (45 cases); Young's modulus 18% low and 21% (29 cases); index 1% high and 3% (34 cases); dielectric constant κ 3% low and 37% (76 cases); Tauc gap 13% low and 23% (31 cases, and 1 with no value). Over amorphous materials of all sorts, they were 1% high and 2% for 50 bond lengths, and 1% high and 13% for 53 coordination numbers. No formation energy or thermal conductivity was compared.", "properties": {"density": {"bar": "met", "least_change_taken_as_resolved": "12%"}, "Young's modulus": {"bar": "missed, with an error in a change of 21% (23% among films), against a bar of 11% and 64% for predicting no change", "least_change_taken_as_resolved": "26%"}, "refractive index": {"bar": "missed, with an error in a change of 4.1% among films, against a bar of 3.5% and 19% for predicting no change", "least_change_taken_as_resolved": "7%"}, "dielectric constant κ": {"bar": "missed, with an error in a change of 37% (45% among films), against a bar of 15% and 90% for predicting no change", "least_change_taken_as_resolved": "57%"}, "Tauc gap": {"bar": "missed, with an error in a change of 23%, against a bar of 9% and 39% for predicting no change", "least_change_taken_as_resolved": "26%"}, "mean bond length": {"bar": "missed, with an error in a change of 2.7% among films, against a bar of 2% and 22% for predicting no change", "least_change_taken_as_resolved": "4%"}, "mean coordination number": {"bar": "missed, with an error in a change of 13% (15% among films), against a bar of 10% and 69% for predicting no change", "least_change_taken_as_resolved": "17%"}}}, "known_limit": "In the comparison with measurements, five of nine films with much La or Zr had a calculated κ of 1.6 to 1.8 times the measured one, though two of LaLuO₃ had a third too little. So a rise in κ that comes from adding either may not be real.", "atoms_in_the_cell": {"Hf": 14, "La": 22, "O": 65, "Ti": 2}, "density_g_per_cm3": 7.372, "youngs_modulus_gpa": 107.623, "mean_coordination": 6.658, "mean_bond_length_angstrom": 2.338, "formation_energy_ev_per_atom": -3.746, "bulk_modulus_gpa": 99.286, "shear_modulus_gpa": 40.787, "failures": [], "structure_from_the_learned_potential": {"cubic_cell_side_angstrom": 11.494, "positions_angstrom": {"Hf": [[1.875, 4.383, 0.113], [7.515, 10.782, 2.926], [1.329, 1.36, 5.872], [10.321, 5.88, 0.3], [0.242, 4.094, 8.722], [4.382, 9.777, 2.682], [0.256, 1.113, 10.937], [10.613, 10.481, 4.443], [4.235, 4.522, 8.747], [6.482, 2.237, 8.127], [8.75, 1.855, 4.51], [10.007, 2.02, 7.356], [11.261, 7.137, 6.266], [8.065, 3.999, 10.254]], "La": [[7.902, 5.005, 6.194], [8.589, 7.836, 8.724], [2.422, 9.51, 5.493], [2.466, 4.772, 5.901], [5.017, 8.16, 8.259], [1.939, 0.983, 2.481], [1.524, 7.412, 2.407], [4.978, 2.08, 11.483], [4.939, 6.35, 0.14], [1.717, 7.035, 9.002], [5.355, 7.074, 4.688], [7.216, 4.239, 2.412], [11.435, 10.149, 8.199], [6.456, 9.665, 11.29], [5.06, 1.741, 4.637], [9.042, 7.557, 3.552], [10.353, 9.733, 0.789], [3.867, 0.151, 8.078], [8.482, 11.405, 9.508], [11.368, 4.25, 3.468], [7.033, 10.243, 6.341], [2.792, 10.13, 11.141]], "O": [[2.717, 9.105, 9.001], [2.182, 0.863, 0.107], [2.28, 5.406, 3.532], [7.211, 0.479, 4.589], [8.234, 9.316, 1.759], [0.364, 5.45, 10.243], [6.617, 7.716, 6.65], [3.79, 4.105, 10.845], [11.079, 7.844, 8.296], [9.533, 3.299, 5.788], [8.946, 5.81, 10.262], [10.664, 0.863, 8.952], [8.712, 9.706, 4.571], [0.187, 5.356, 7.155], [9.19, 3.311, 0.276], [4.618, 8.686, 0.853], [4.201, 3.963, 4.546], [11.216, 7.58, 0.617], [1.262, 2.659, 4.323], [8.156, 1.275, 7.465], [7.674, 1.306, 1.786], [1.024, 11.36, 4.428], [9.102, 9.955, 7.743], [6.82, 4.207, 8.366], [6.476, 10.09, 8.741], [9.276, 6.82, 6.284], [3.495, 8.224, 3.766], [1.713, 11.233, 7.116], [5.049, 2.886, 2.3], [6.552, 4.36, 11.483], [10.319, 0.772, 5.718], [4.023, 6.392, 9.467], [2.318, 4.506, 8.387], [5.046, 5.654, 2.472], [11.41, 1.634, 1.398], [4.632, 2.462, 8.899], [9.728, 3.565, 8.706], [5.824, 10.956, 1.796], [11.231, 6.533, 4.265], [0.498, 2.603, 7.252], [4.672, 11.398, 10.52], [4.527, 5.338, 6.914], [5.655, 0.933, 6.844], [0.461, 10.577, 10.589], [3.158, 1.878, 6.239], [7.158, 3.146, 4.659], [9.709, 0.506, 11.487], [7.163, 1.985, 9.983], [6.383, 7.653, 10.18], [11.431, 9.198, 5.858], [11.05, 9.151, 3.022], [0.23, 4.865, 1.331], [3.793, 11.376, 3.785], [9.078, 5.868, 1.864], [2.384, 9.946, 1.916], [1.942, 7.259, 6.479], [2.524, 6.27, 0.535], [2.512, 3.366, 1.715], [0.906, 2.935, 10.318], [6.103, 9.253, 3.829], [9.543, 0.273, 3.098], [9.403, 2.991, 2.989], [8.875, 9.317, 10.48], [7.348, 5.99, 4.164], [4.409, 9.818, 6.616]], "Ti": [[3.788, 4.34, 2.847], [9.377, 1.762, 1.386]]}}, "structure_relaxed_by_dft": {"cubic_cell_side_angstrom": 11.465, "positions_angstrom": {"Hf": [[1.793, 4.441, 0.09], [7.485, 10.758, 2.935], [1.356, 1.369, 5.872], [10.261, 6.037, 0.216], [0.183, 4.077, 8.681], [4.422, 9.74, 2.696], [0.287, 1.132, 10.924], [10.621, 10.494, 4.412], [4.169, 4.453, 8.8], [6.468, 2.216, 8.147], [8.704, 1.897, 4.446], [9.967, 1.974, 7.316], [11.271, 7.119, 6.225], [8.062, 3.993, 10.211]], "La": [[7.848, 5.02, 6.162], [8.555, 7.834, 8.64], [2.44, 9.505, 5.445], [2.457, 4.745, 5.944], [4.999, 8.038, 8.213], [2.096, 1.063, 2.469], [1.488, 7.414, 2.374], [4.973, 1.951, 0.015], [4.908, 6.299, 0.156], [1.69, 7.019, 9.045], [5.264, 6.905, 4.654], [7.359, 4.298, 2.315], [11.433, 10.105, 8.2], [6.49, 9.545, 11.257], [5.042, 1.729, 4.663], [9.019, 7.564, 3.599], [10.327, 9.788, 0.818], [3.852, 0.12, 8.079], [8.466, 11.348, 9.469], [0.052, 4.217, 3.344], [6.997, 10.195, 6.3], [2.805, 10.092, 11.148]], "O": [[2.705, 9.094, 9.008], [2.271, 0.926, 0.073], [2.34, 5.459, 3.582], [7.194, 0.488, 4.597], [8.194, 9.327, 1.726], [0.283, 5.446, 10.195], [6.567, 7.544, 6.581], [3.725, 4.054, 10.908], [11.05, 7.808, 8.254], [9.427, 3.277, 5.814], [8.898, 5.821, 10.152], [10.656, 0.851, 8.939], [8.714, 9.719, 4.545], [0.184, 5.329, 7.111], [9.172, 3.363, 0.311], [4.639, 8.627, 0.89], [4.259, 4.001, 4.574], [11.238, 7.702, 0.468], [1.431, 2.709, 4.366], [8.124, 1.23, 7.474], [7.631, 1.524, 1.92], [1.044, 11.387, 4.385], [9.124, 9.942, 7.673], [6.833, 4.173, 8.336], [6.56, 9.895, 8.698], [9.268, 6.817, 6.205], [3.52, 8.18, 3.743], [1.713, 11.203, 7.093], [4.421, 2.486, 2.362], [6.532, 4.325, 11.453], [10.307, 0.791, 5.655], [3.983, 6.334, 9.467], [2.267, 4.471, 8.424], [5.026, 5.415, 2.393], [11.411, 1.599, 1.418], [4.627, 2.415, 8.952], [9.67, 3.511, 8.7], [5.816, 10.978, 1.771], [11.245, 6.52, 4.22], [0.482, 2.594, 7.232], [4.726, 11.296, 10.465], [4.506, 5.281, 6.977], [5.654, 0.876, 6.881], [0.498, 10.581, 10.593], [3.181, 1.889, 6.31], [7.128, 3.169, 4.555], [9.655, 0.565, 11.457], [7.167, 1.949, 9.984], [6.36, 7.55, 10.164], [11.417, 9.184, 5.808], [11.049, 9.129, 3.001], [0.189, 5.114, 1.304], [3.821, 11.266, 3.896], [8.984, 6.01, 1.767], [2.425, 9.963, 1.938], [1.961, 7.245, 6.472], [2.471, 6.348, 0.425], [2.152, 3.526, 1.805], [0.863, 2.957, 10.303], [6.139, 9.234, 3.814], [9.501, 0.269, 3.027], [9.5, 3.04, 2.993], [8.918, 9.271, 10.441], [7.311, 5.983, 4.084], [4.414, 9.744, 6.618]], "Ti": [[3.69, 4.242, 2.884], [9.369, 1.788, 1.397]]}}, "run_times": ["melt and quench on the learned potential PET-MAD-S 1.6 (with VASP's single points, to correct its pressure), 6 runs (98 to 103 atoms): 7,054 to 10,967 s each on 4 vCPUs (AMD EPYC).", "r²SCAN+rVV10 relaxation in VASP, 6 runs (98 to 103 atoms): 571 to 2,348 s each on 16 vCPUs (AMD EPYC, Intel Xeon).", "r²SCAN response to a field in VASP, 4 runs (98 atoms): 2,941 to 4,112 s each on 16 vCPUs (AMD EPYC).", "r²SCAN+rVV10 force constants in VASP, 4 runs (98 atoms): 935 to 2,304 s each on 16 vCPUs (AMD EPYC, Intel Xeon).", "r²SCAN+rVV10 elastic constants in VASP, 6 runs (98 to 103 atoms): 1,884 to 4,952 s each on 16 vCPUs (AMD EPYC, Intel Xeon).", "HSE06 levels in VASP, 4 runs (98 atoms): 337 to 644 s each on 16 vCPUs (AMD EPYC, Intel Xeon).", "r²SCAN optical spectrum in VASP, 4 runs (98 atoms): 1,237 to 1,329 s each on 16 vCPUs (AMD EPYC)."]}